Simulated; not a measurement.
{"formula": "Ra2ScTaO6", "space_group": "Fm-3m", "property": "spin–orbit splittings at the band edges", "method": {"name": "r²SCAN with spin–orbit coupling", "program": "dft", "known_error": "In our tests on 11 semiconductors with no atom heavier than tellurium, r²SCAN's split-off energies were typically 5% under the measured ones (in Carrier and Wei, arXiv:cond-mat/0403409), while its gaps are usually too narrow, and its spin splittings have had only one test against measurement (Sakano et al., arXiv:1205.3005)."}, "notes": ["The bands, and so the gap, were made self-consistent with spin–orbit coupling, with no atom moved.", "The crystal has an inversion, which with time reversal keeps every level twofold, so no band's spins are split.", "The remaining notes are on the crystal's structure and ground state.", "Nearly all the compounds of Ra from which the hull is built are copies of like elements' compounds, so a missing competing phase is likelier than usual.", "In a wide-gap oxide of Ti, V, Nb, Ta, Mo or W, the gap in r²SCAN is typically 0 to 15% below the measured edge of absorption, by our tests.", "With spin–orbit coupling a gap in r²SCAN is usually too narrow, so it needn't be nearer the real one than the gap without."], "values": {"r²SCAN_gap_without_the_coupling_eV": 3.63, "r²SCAN_gap_with_the_coupling_eV": 3.52, "valence_top_at": "Γ", "conduction_bottom_at": "Γ", "valence_spin_splitting_meV": 0, "valence_spin_splitting_coefficient_α_eV_Å": 0, "conduction_split_off_energy_eV": 0.18, "conduction_spin_splitting_meV": 0, "conduction_spin_splitting_coefficient_α_eV_Å": 0}, "structure": {"cell": {"a": 8.333}, "sites": [["Ra", "8c", 0.25, 0.25, 0.25], ["Sc", "4a", 0, 0, 0], ["Ta", "4b", 0.5, 0.5, 0.5], ["O", "24e", 0.2585, 0, 0]], "relaxed_in": "r²SCAN", "starting_structure": "a guess, made by putting other elements into another crystal's structure, with its cell estimated from like compounds, by learned potentials and a fit to DFT's volumes"}, "ground_state": {"method": "r²SCAN", "program": "dft", "energy_above_hull_meV_per_atom": 0, "magnetic_order": "none"}, "notes_on_the_results": {"notes": ["Without the coupling, the valence edge at Γ is a threefold level. With it, the second pair of levels there lies under 1 meV lower than the first, and the third 49 meV lower. The closest fit to one threefold level has a split-off energy of 49 meV. That doesn't count as a value, since without the coupling another level lies only 84 meV beyond it, and may be among those pairs.", "Without the coupling, the conduction edge at Γ is a threefold level. With it, the edge there is fourfold, counting spins, and a twofold level lies 182 meV higher, which is the split-off energy."]}, "run_times": {"this_property": ["r²SCAN+SOC single point with band energies (10 atoms, 4×4×4 k-mesh, with a search for the band edges over many further k-points): 27 s on 16 vCPUs (Intel Xeon)."]}}